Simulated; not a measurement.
{"material": "β-AlIn₀.₂₅Ga₀.₇₅O₃/β-Al₀.₂₅Ga₁.₇₅O₃ on β-AlIn₀.₂₅Ga₀.₇₅O₃(−201)", "family": "junctions of β-Ga₂O₃'s alloys", "design": {"substrate": "beta-AlIn0.25Ga0.75O3", "face": "-201", "first": "beta-AlIn0.25Ga0.75O3", "second": "beta-Al0.25Ga1.75O3"}, "junction": "β-AlIn₀.₂₅Ga₀.₇₅O₃/β-Al₀.₂₅Ga₁.₇₅O₃ on β-AlIn₀.₂₅Ga₀.₇₅O₃(−201)", "structure": "β-gallia", "substrate": "β-AlIn₀.₂₅Ga₀.₇₅O₃", "face": "(−201)", "method": {"program": "dft", "version": "0.2.0 for most permittivities and relaxations of superlattices", "settings": "PAW at 520 eV. Each layer is relaxed in r²SCAN as a strained bulk crystal. Its band edges are those of a dielectric-dependent hybrid, which is PBE0 with its share of exact exchange set once to the inverse of the layer's electronic permittivity in r²SCAN. r²SCAN adds the shifts from a finer k-mesh and from spin–orbit coupling. The potentials at the atoms of an r²SCAN superlattice line up the two layers, whose middles are held while the interfaces relax, and the barriers are the mean of its two interfaces'."}, "check_against_measurements": {"summary": "The barrier for electrons was compared with 10 measured junctions of β-(Al,Ga)₂O₃ on β-Ga₂O₃ (Bhuiyan et al., 2020, 2021 and 2023; Wakabayashi et al., 2018), each a valence offset from photoemission plus measured gaps, with up to 52% Al, which was rounded to eighths. Its mean error was 0.07 eV in a value and 0.12 eV in a change between two junctions, but nine of the ten come from one laboratory and are uncertain by 0.15 to 0.2 eV, and four are on (100), which isn't offered here since its calculated value depends by up to 0.2 eV on where the alloy's cell is cut. The barrier for holes, on which the type of alignment rests, failed its check, and the face's effect, alloys with In or more Al, other substrates and the gaps are unchecked.", "properties": {"barrier for electrons": {"bar": "met", "least_change_taken_as_resolved": "0.2 eV"}}, "failed": {"barrier for holes": "an error in a change of 0.133 eV, against a bar of 0.06 and 0.125 for predicting no change"}}, "warnings": "An alloy is one small ordered cell, the interfaces are undoped, and the atoms don't vibrate. Whether a layer could be grown, or would relax its strain, separate or take another structure, is untested.", "definitions": "The barrier for electrons is the second layer's conduction edge less the first's, and that for holes is the first's valence edge less the second's. Of the four methods, the last is the result, and the only one that the check against measurements speaks of. The substrate only sets the lattice in the plane. Strain is positive under tension, against a lattice that in an alloy is interpolated linearly between calculated ones.", "barriers_from_the_first_layer_into_the_second_eV": {"r²SCAN": {"electrons": -0.453, "holes": 0.167}, "HSE06": {"electrons": -0.396, "holes": 0.145}, "dielectric-dependent hybrid": {"electrons": -0.472, "holes": -0.005}, "that hybrid with spin–orbit coupling": {"electrons": -0.472, "holes": -0.004}}, "calculated_alignment": "between straddling and staggered, as one barrier is under 0.1 eV", "layers": [{"material": "β-AlIn₀.₂₅Ga₀.₇₅O₃", "is_an_ordered_model_of_an_alloy": true, "strains_along_the_cell_vectors_in_the_plane_percent": [0.0, 0.0], "principal_strains_in_the_plane_percent": [-0.0, 0.0], "strain_along_the_growth_percent": 0.07, "mean_bonds_A": {"In–O": 2.129, "Al–O": 1.951, "Al–O in tetrahedra": 1.795, "Ga–O in tetrahedra": 1.839}, "electronic_permittivity_r2scan": 3.4, "share_of_exact_exchange": 0.294, "orbitals_of_the_edges_r2scan": {"valence": {"O 2p": 0.98, "Al 3p": 0.007}, "conduction": {"O 2s": 0.286, "O 2p": 0.091, "In 5s": 0.166, "Al 3s": 0.137, "Al 3p": 0.008, "Ga 4s": 0.296, "Ga 4p": 0.012}}, "gap_eV": {"r²SCAN": 3.473, "HSE06": 4.58, "dielectric-dependent hybrid": 5.769, "that hybrid with spin–orbit coupling": 5.769}, "structure_before_relaxing_A": {"symbols": ["O", "O", "O", "O", "O", "O", "O", "O", "O", "O", "O", "O", "In", "Al", "Al", "Al", "Al", "Ga", "Ga", "Ga"], "cell": [[14.720552, 0.0, 0.0], [0.0, 3.021, 0.0], [3.4063, 0.0, 4.653538]], "positions": [[3.285822, 0.0, 1.009818], [10.646098, 1.5105, 1.009818], [13.041047, 0.0, 1.023778], [5.680771, 1.5105, 1.023778], [8.204063, 0.0, 1.233187], [15.564339, 1.5105, 1.233187], [9.922788, 0.0, 3.42035], [2.562512, 1.5105, 3.42035], [5.085805, 0.0, 3.629759], [12.446081, 1.5105, 3.629759], [14.841029, 0.0, 3.64372], [7.480753, 1.5105, 3.64372], [5.025425, 0.0, 0.027921], [12.385701, 1.5105, 0.027921], [13.101426, 0.0, 4.625616], [5.74115, 1.5105, 4.625616], [14.707127, 0.0, 1.791612], [7.346852, 1.5105, 1.791612], [3.419724, 0.0, 2.861926], [10.78, 1.5105, 2.861926]]}, "structure_after_relaxing_A": {"symbols": ["O", "O", "O", "O", "O", "O", "O", "O", "O", "O", "O", "O", "In", "Al", "Al", "Al", "Al", "Ga", "Ga", "Ga"], "cell": [[14.720552, 0.0, 0.0], [0.0, 3.021, 0.0], [3.448173, 0.0, 4.656591]], "positions": [[3.083773, 0.0, 1.041761], [10.750941, 1.5105, 0.931721], [13.069028, 0.0, 0.981753], [5.761605, 1.5105, 1.189765], [8.374576, 0.0, 1.193843], [15.446603, 1.5105, 1.262656], [10.140069, 0.0, 3.344951], [2.496832, 1.5105, 3.457069], [4.967331, 0.0, 3.76311], [12.601926, 1.5105, 3.678362], [14.878855, 0.0, 3.60788], [7.322133, 1.5105, 3.608914], [5.01399, 0.0, -0.01356], [12.395027, 1.5105, -0.010257], [13.257564, 0.0, 4.618507], [5.610166, 1.5105, 4.691031], [14.668768, 0.0, 1.793703], [7.47698, 1.5105, 1.754847], [3.357873, 0.0, 2.889925], [11.013206, 1.5105, 2.779929]]}}, {"material": "β-Al₀.₂₅Ga₁.₇₅O₃", "is_an_ordered_model_of_an_alloy": true, "strains_along_the_cell_vectors_in_the_plane_percent": [0.36, -0.07], "principal_strains_in_the_plane_percent": [-0.07, 0.36], "strain_along_the_growth_percent": -0.16, "mean_bonds_A": {"Al–O": 1.945, "Ga–O": 1.995, "Ga–O in tetrahedra": 1.844}, "electronic_permittivity_r2scan": 3.67, "share_of_exact_exchange": 0.273, "orbitals_of_the_edges_r2scan": {"valence": {"O 2p": 0.985, "Ga 4p": 0.006, "Ga 3d": 0.006}, "conduction": {"O 2s": 0.314, "O 2p": 0.026, "Al 3s": 0.04, "Ga 4s": 0.607, "Ga 4p": 0.012}}, "gap_eV": {"r²SCAN": 3.187, "HSE06": 4.329, "dielectric-dependent hybrid": 5.293, "that hybrid with spin–orbit coupling": 5.293}, "structure_before_relaxing_A": {"symbols": ["O", "O", "O", "O", "O", "O", "O", "O", "O", "O", "O", "O", "Al", "Ga", "Ga", "Ga", "Ga", "Ga", "Ga", "Ga"], "cell": [[14.720552, 0.0, 0.0], [0.0, 3.021, 0.0], [3.40945, 0.0, 4.667198]], "positions": [[3.286506, 0.0, 1.012782], [10.646782, 1.5105, 1.012782], [13.04174, 0.0, 1.026783], [5.681464, 1.5105, 1.026783], [8.204898, 0.0, 1.236807], [15.565174, 1.5105, 1.236807], [9.925104, 0.0, 3.43039], [2.564828, 1.5105, 3.43039], [5.088262, 0.0, 3.640414], [12.448538, 1.5105, 3.640414], [14.843496, 0.0, 3.654416], [7.48322, 1.5105, 3.654416], [5.025444, 0.0, 0.028003], [12.38572, 1.5105, 0.028003], [13.104558, 0.0, 4.639194], [5.744282, 1.5105, 4.639194], [14.708341, 0.0, 1.796871], [7.348065, 1.5105, 1.796871], [3.421662, 0.0, 2.870327], [10.781938, 1.5105, 2.870327]]}, "structure_after_relaxing_A": {"symbols": ["O", "O", "O", "O", "O", "O", "O", "O", "O", "O", "O", "O", "Al", "Ga", "Ga", "Ga", "Ga", "Ga", "Ga", "Ga"], "cell": [[14.720552, 0.0, 0.0], [0.0, 3.021, 0.0], [3.421568, 0.0, 4.663969]], "positions": [[3.361269, 0.0, 0.992493], [10.640136, 1.5105, 1.026183], [13.063633, 0.0, 1.024028], [5.67312, 1.5105, 0.964601], [8.184011, -0.0, 1.236408], [15.597849, 1.5105, 1.221994], [9.874726, 0.0, 3.475021], [2.586927, 1.5105, 3.430392], [5.126065, -0.0, 3.621854], [12.420446, 1.5105, 3.640699], [14.842792, -0.0, 3.655834], [7.528506, 1.5105, 3.666808], [5.027229, -0.0, 0.008528], [12.389566, 1.5105, 0.018961], [13.086882, 0.0, 4.658546], [5.786472, 1.5105, 4.647895], [14.722814, 0.0, 1.796087], [7.306188, 1.5105, 1.804729], [3.458543, 0.0, 2.856623], [10.74402, 1.5105, 2.892012]]}}], "superlattice": {"thicknesses_A": {"β-Al₀.₂₅Ga₁.₇₅O₃": 14.0, "β-AlIn₀.₂₅Ga₀.₇₅O₃": 14.0}, "atoms_held": [1, 4, 7, 10, 13, 16, 19, 22, 25, 28, 31, 34, 37, 40, 43, 46, 49, 52, 55, 58, 61, 64, 67, 70, 73, 76, 79, 82, 85, 88, 91, 94, 97, 100, 103, 106, 109, 112, 115, 118], "structure_before_relaxing_A": {"symbols": ["O", "O", "O", "O", "O", "O", "O", "O", "O", "O", "O", "O", "O", "O", "O", "O", "O", "O", "O", "O", "O", "O", "O", "O", "O", "O", "O", "O", "O", "O", "O", "O", "O", "O", "O", "O", "Al", "Al", "Al", "Ga", "Ga", "Ga", "Ga", "Ga", "Ga", "Ga", "Ga", "Ga", "Ga", "Ga", "Ga", "Ga", "Ga", "Ga", "Ga", "Ga", "Ga", "Ga", "Ga", "Ga", "O", "O", "O", "O", "O", "O", "O", "O", "O", "O", "O", "O", "O", "O", "O", "O", "O", "O", "O", "O", "O", "O", "O", "O", "O", "O", "O", "O", "O", "O", "O", "O", "O", "O", "O", "O", "In", "In", "In", "Al", "Al", "Al", "Al", "Al", "Al", "Al", "Al", "Al", "Al", "Al", "Al", "Ga", "Ga", "Ga", "Ga", "Ga", "Ga", "Ga", "Ga", "Ga"], "cell": [[14.720552, 0.0, 0.0], [0.0, 3.021, 0.0], [5.888671, 0.0, 27.96168]], "positions": [[3.361269, 0.0, 0.992493], [6.782837, 0.0, 5.656462], [10.204405, 0.0, 10.320431], [10.640136, 1.5105, 1.026183], [14.061704, 1.5105, 5.690152], [2.76272, 1.5105, 10.354121], [13.063633, 0.0, 1.024028], [1.764649, 0.0, 5.687997], [5.186217, 0.0, 10.351966], [5.67312, 1.5105, 0.964601], [9.094688, 1.5105, 5.62857], [12.516256, 1.5105, 10.292539], [8.184011, 0.0, 1.236408], [11.605579, 0.0, 5.900377], [15.027147, 0.0, 10.564346], [0.877297, 1.5105, 1.221994], [4.298865, 1.5105, 5.885963], [7.720433, 1.5105, 10.549932], [9.874726, 0.0, 3.475021], [13.296294, 0.0, 8.13899], [16.717862, 0.0, 12.802959], [2.586927, 1.5105, 3.430392], [6.008495, 1.5105, 8.094361], [9.430063, 1.5105, 12.75833], [5.126065, 0.0, 3.621854], [8.547633, 0.0, 8.285823], [11.969201, 0.0, 12.949792], [12.420446, 1.5105, 3.640699], [15.842014, 1.5105, 8.304668], [4.54303, 1.5105, 12.968637], [14.842792, 0.0, 3.655834], [3.543808, 0.0, 8.319803], [6.965376, 0.0, 12.983772], [7.528506, 1.5105, 3.666808], [10.950074, 1.5105, 8.330777], [14.371642, 1.5105, 12.994746], [5.027229, 0.0, 0.008528], [8.448797, 0.0, 4.672497], [11.870365, 0.0, 9.336466], [12.389566, 1.5105, 0.018961], [1.090582, 1.5105, 4.68293], [4.51215, 1.5105, 9.346899], [13.086882, 0.0, 4.658546], [16.50845, 0.0, 9.322515], [5.209466, 0.0, 13.986484], [5.786472, 1.5105, 4.647895], [9.20804, 1.5105, 9.311864], [12.629608, 1.5105, 13.975833], [14.722814, 0.0, 1.796087], [3.42383, 0.0, 6.460056], [6.845398, 0.0, 11.124025], [7.306188, 1.5105, 1.804729], [10.727756, 1.5105, 6.468698], [14.149324, 1.5105, 11.132667], [3.458543, 0.0, 2.856623], [6.880111, 0.0, 7.520592], [10.301679, 0.0, 12.184561], [10.74402, 1.5105, 2.892012], [14.165588, 1.5105, 7.555981], [2.866604, 1.5105, 12.21995], [13.348477, 0.0, 15.033668], [16.79665, 0.0, 19.690259], [5.524271, 0.0, 24.34685], [6.295093, 1.5105, 14.923628], [9.743266, 1.5105, 19.580219], [13.191439, 1.5105, 24.23681], [8.61318, 0.0, 14.97366], [12.061353, 0.0, 19.630251], [15.509526, 0.0, 24.286842], [16.026309, 1.5105, 15.181672], [4.75393, 1.5105, 19.838263], [8.202103, 1.5105, 24.494854], [3.918728, 0.0, 15.18575], [7.366901, 0.0, 19.842341], [10.815074, 0.0, 24.498932], [10.990755, 1.5105, 15.254563], [14.438928, 1.5105, 19.911154], [17.887101, 1.5105, 24.567745], [5.684221, 0.0, 17.336858], [9.132394, 0.0, 21.993449], [12.580567, 0.0, 26.65004], [12.761536, 1.5105, 17.448976], [16.209709, 1.5105, 22.105567], [19.657882, 1.5105, 26.762158], [15.232035, 0.0, 17.755017], [18.680208, 0.0, 22.411608], [7.407829, 0.0, 27.068199], [8.146078, 1.5105, 17.670269], [11.594251, 1.5105, 22.32686], [15.042424, 1.5105, 26.983451], [10.423007, 0.0, 17.599787], [13.87118, 0.0, 22.256378], [17.319353, 0.0, 26.912969], [17.586837, 1.5105, 17.600821], [6.314458, 1.5105, 22.257412], [9.762631, 1.5105, 26.914003], [15.278694, 0.0, 13.978347], [4.006315, 0.0, 18.634938], [7.454488, 0.0, 23.291529], [7.939179, 1.5105, 13.98165], [11.387352, 1.5105, 18.638241], [14.835525, 1.5105, 23.294832], [8.801716, 0.0, 18.610414], [12.249889, 0.0, 23.267005], [15.698062, 0.0, 27.923596], [15.87487, 1.5105, 18.682938], [19.323043, 1.5105, 23.339529], [2.161993, 1.5105, 0.03444], [10.21292, 0.0, 15.78561], [13.661093, 0.0, 20.442201], [17.109266, 0.0, 25.098792], [17.741684, 1.5105, 15.746754], [6.469305, 1.5105, 20.403345], [9.917478, 1.5105, 25.059936], [13.622577, 0.0, 16.881832], [17.07075, 0.0, 21.538423], [5.798371, 0.0, 26.195014], [6.557358, 1.5105, 16.771836], [10.005531, 1.5105, 21.428427], [13.453704, 1.5105, 26.085018]]}, "structure_after_relaxing_A": {"symbols": ["O", "O", "O", "O", "O", "O", "O", "O", "O", "O", "O", "O", "O", "O", "O", "O", "O", "O", "O", "O", "O", "O", "O", "O", "O", "O", "O", "O", "O", "O", "O", "O", "O", "O", "O", "O", "Al", "Al", "Al", "Ga", "Ga", "Ga", "Ga", "Ga", "Ga", "Ga", "Ga", "Ga", "Ga", "Ga", "Ga", "Ga", "Ga", "Ga", "Ga", "Ga", "Ga", "Ga", "Ga", "Ga", "O", "O", "O", "O", "O", "O", "O", "O", "O", "O", "O", "O", "O", "O", "O", "O", "O", "O", "O", "O", "O", "O", "O", "O", "O", "O", "O", "O", "O", "O", "O", "O", "O", "O", "O", "O", "In", "In", "In", "Al", "Al", "Al", "Al", "Al", "Al", "Al", "Al", "Al", "Al", "Al", "Al", "Ga", "Ga", "Ga", "Ga", "Ga", "Ga", "Ga", "Ga", "Ga"], "cell": [[14.720552, 0.0, 0.0], [0.0, 3.021, 0.0], [5.888671, 0.0, 27.96168]], "positions": [[3.322076, -0.0, 0.959293], [6.782837, 0.0, 5.656462], [10.186456, -0.0, 10.318076], [10.585074, 1.5105, 0.986461], [14.061704, 1.5105, 5.690152], [2.785228, 1.5105, 10.305003], [13.032742, -0.0, 1.01234], [1.764649, 0.0, 5.687997], [5.174918, 0.0, 10.374139], [5.692443, 1.5105, 0.96322], [9.094688, 1.5105, 5.62857], [12.48443, 1.5105, 10.264886], [8.233639, 0.0, 1.187975], [11.605579, 0.0, 5.900377], [15.042635, 0.0, 10.584857], [0.912022, 1.5105, 1.196636], [4.298865, 1.5105, 5.885963], [7.704711, 1.5105, 10.530589], [9.871022, -0.0, 3.462956], [13.296294, 0.0, 8.13899], [16.974011, 0.0, 12.714166], [2.586027, 1.5105, 3.428955], [6.008495, 1.5105, 8.094361], [9.361273, 1.5105, 12.758506], [5.107931, -0.0, 3.613169], [8.547633, 0.0, 8.285823], [11.829272, -0.0, 13.013908], [12.401748, 1.5105, 3.634118], [15.842014, 1.5105, 8.304668], [4.720724, 1.5105, 12.958808], [14.835758, -0.0, 3.633914], [3.543808, 0.0, 8.319803], [7.090233, 0.0, 12.991224], [7.528015, 1.5105, 3.648284], [10.950074, 1.5105, 8.330777], [14.153346, 1.5105, 12.911214], [5.020509, 0.0, 0.019692], [8.448797, 0.0, 4.672497], [11.847967, -0.0, 9.312813], [12.330639, 1.5105, -0.00071], [1.090582, 1.5105, 4.68293], [4.520713, 1.5105, 9.317558], [13.083801, -0.0, 4.636008], [16.50845, 0.0, 9.322515], [5.357165, 0.0, 13.986606], [5.777158, 1.5105, 4.624435], [9.20804, 1.5105, 9.311864], [12.444775, 1.5105, 14.04633], [14.726693, -0.0, 1.752366], [3.42383, 0.0, 6.460056], [6.849695, 0.0, 11.141675], [7.35135, 1.5105, 1.771403], [10.727756, 1.5105, 6.468698], [14.112832, 1.5105, 11.062661], [3.440311, -0.0, 2.828155], [6.880111, 0.0, 7.520592], [10.217645, -0.0, 12.179196], [10.733095, 1.5105, 2.858722], [14.165588, 1.5105, 7.555981], [3.094439, 1.5105, 12.128468], [13.388257, 0.0, 15.067191], [16.79665, 0.0, 19.690259], [5.543864, 0.0, 24.35318], [6.35549, 1.5105, 14.964691], [9.743266, 1.5105, 19.580219], [13.174247, 1.5105, 24.284996], [8.650251, 0.0, 14.982803], [12.061353, 0.0, 19.630251], [15.518714, -0.0, 24.266681], [15.980098, 1.5105, 15.183594], [4.75393, 1.5105, 19.838263], [8.24053, 1.5105, 24.522192], [3.862865, -0.0, 15.241502], [7.366901, 0.0, 19.842341], [10.810748, -0.0, 24.481321], [10.96211, 1.5105, 15.29516], [14.438928, 1.5105, 19.911154], [17.896834, 1.5105, 24.585257], [5.687648, 0.0, 17.352104], [9.132394, 0.0, 21.993449], [12.336229, -0.0, 26.748102], [12.762675, 1.5105, 17.452336], [16.209709, 1.5105, 22.105567], [19.729487, 1.5105, 26.76844], [15.245448, 0.0, 17.767661], [18.680208, 0.0, 22.411608], [7.544255, 0.0, 27.017321], [8.1652, 1.5105, 17.675968], [11.594251, 1.5105, 22.32686], [14.876433, 1.5105, 26.995356], [10.430898, 0.0, 17.623546], [13.87118, 0.0, 22.256378], [17.192405, -0.0, 26.907923], [17.572581, 1.5105, 17.623412], [6.314458, 1.5105, 22.257412], [9.965355, 1.5105, 26.989997], [15.273714, -0.0, 13.94951], [4.006315, 0.0, 18.634938], [7.474335, 0.0, 23.313824], [8.003143, 1.5105, 14.002105], [11.387352, 1.5105, 18.638241], [14.835373, 1.5105, 23.322121], [8.808876, 0.0, 18.632832], [12.249889, 0.0, 23.267005], [15.548044, -0.0, 27.932374], [15.882396, 1.5105, 18.702988], [19.323043, 1.5105, 23.339529], [2.346875, 1.5105, -0.036206], [10.210101, 0.0, 15.829989], [13.661093, 0.0, 20.442201], [17.097252, -0.0, 25.088582], [17.678984, 1.5105, 15.776653], [6.469305, 1.5105, 20.403345], [9.961491, 1.5105, 25.117902], [13.639821, 0.0, 16.911218], [17.07075, 0.0, 21.538423], [5.882251, 0.0, 26.202435], [6.566447, 1.5105, 16.808406], [10.005531, 1.5105, 21.428427], [13.238938, 1.5105, 26.172622]]}}, "run_times": ["r²SCAN relaxation of a strained layer in the DFT code, 2 runs (20 atoms): 47 to 53 s each on 16 vCPUs (AMD EPYC, Intel Xeon).", "r²SCAN bands and permittivity of a strained layer in the DFT code, 2 runs (20 atoms): 45 to 96 s each on 16 vCPUs (AMD EPYC, Intel Xeon).", "r²SCAN, HSE06, dielectric-dependent hybrid and spin–orbit levels of a strained layer in the DFT code, 2 runs (20 atoms): 49 to 60 s each on 16 vCPUs (AMD EPYC).", "r²SCAN relaxation of the superlattice (120 atoms): 81 s on 16 vCPUs (AMD EPYC)."]}